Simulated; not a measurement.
{"formula": "NaHSO4·H2O", "space_group": "Cc", "property": "electronic permittivity and Born charges", "method": {"name": "HSE06 perturbation theory, with the ions held, on the structure from r²SCAN", "program": "dft", "known_error": "In our tests of HSE06 on 19 crystals without moments, the electronic permittivity was typically 2% from the measured one, and at worst 35% too low, but no tested crystal was molecular or hydrogen-bonded."}, "notes": ["The indices and the reflectance, at normal incidence, hold well below the gap and above the vibrations, and the polarisability is by Clausius and Mossotti's relation. A single permittivity is a mean over directions, and the single index and the reflectance follow from the mean electronic permittivity. The principal indices are listed lowest first, and the birefringence is their spread.", "Tensors have x along a and y in the plane of a and b, and a Born tensor is that of the atom at its site's listed position, with a row for each direction of the field. An element's sites are numbered in the structure's order.", "The structure's stability wasn't tested in HSE06.", "The remaining notes are on the crystal's structure and ground state.", "The gap in r²SCAN is typically 20 to 30% too narrow, by our tests."], "values": {"electronic_permittivity": 2.1, "refractive_index": 1.45, "principal_refractive_indices": [1.426, 1.45, 1.471], "birefringence": 0.045, "reflectance_below_the_gap": 0.034, "electronic_polarisability_Å3_per_formula_unit": 6.82, "electronic_permittivity_tensor": [[2.12, 0, -0.06], [0, 2.1, 0], [-0.06, 0, 2.07]], "born_charges_e": [{"site": "Na", "mean": 1.13, "tensor": [[1.14, 0.07, 0.03], [0.03, 1.19, -0.05], [0.1, -0.07, 1.08]]}, {"site": "H1", "mean": 0.54, "tensor": [[0.43, 0.14, 0.01], [0.21, 0.78, 0.09], [0, 0, 0.4]]}, {"site": "H2", "mean": 0.51, "tensor": [[0.87, 0.01, 0.07], [-0.11, 0.28, -0.01], [0.01, -0.02, 0.37]]}, {"site": "H3", "mean": 0.75, "tensor": [[0.63, 0.36, -0.38], [0.31, 0.7, -0.32], [-0.57, -0.56, 0.92]]}, {"site": "S", "mean": 3.22, "tensor": [[3.19, -0.06, -0.38], [-0.08, 3.18, 0.07], [-0.19, -0.22, 3.29]]}, {"site": "O1", "mean": -1.3, "tensor": [[-1.43, 0.46, 0.25], [0.45, -1.46, -0.33], [0.19, -0.22, -1.0]]}, {"site": "O2", "mean": -1.26, "tensor": [[-1.16, 0.25, -0.19], [0.27, -1.56, 0.27], [-0.24, 0.28, -1.05]]}, {"site": "O3", "mean": -1.27, "tensor": [[-1.01, -0.01, -0.09], [-0.06, -1.1, -0.49], [-0.1, -0.67, -1.71]]}, {"site": "O4", "mean": -1.36, "tensor": [[-1.59, 0.11, 0.69], [0.11, -1.08, -0.02], [0.78, -0.03, -1.42]]}, {"site": "O5", "mean": -0.96, "tensor": [[-1.07, 0.08, -0.02], [0.17, -0.91, 0.07], [0.02, -0.01, -0.89]]}]}, "measured": ["Measured: refractive index 1.46 (at 589 nm, middle principal value, 298 K).", "Measured: refractive index 1.47 (at 589 nm, greatest principal value, 298 K)."], "structure": {"cell": {"a": 7.78, "b": 7.724, "c": 7.972, "beta": 117.27}, "sites": [["Na", "4a", 0, 0.0269, 0], ["H", "4a", 0.0531, 0.2599, 0.2955], ["H", "4a", 0.342, 0.3016, 0.7125], ["H", "4a", 0.3827, 0.0402, 0.4963], ["S", "4a", 0.0174, 0.3818, 0.7487], ["O", "4a", 0.0895, 0.2417, 0.6767], ["O", "4a", 0.1592, 0.4815, 0.3383], ["O", "4a", 0.3399, 0.0321, 0.0749], ["O", "4a", 0.4291, 0.1797, 0.3651], ["O", "4a", 0.4729, 0.3433, 0.7513]], "relaxed_in": "r²SCAN", "starting_structure": "a measured one from the Crystallography Open Database"}, "ground_state": {"method": "r²SCAN", "program": "dft", "energy_above_hull_meV_per_atom": 0, "magnetic_order": "none"}, "run_times": {"this_property": ["HSE06 single point (20 atoms, 12 k-points): 10 s on 16 vCPUs (AMD EPYC).", "HSE06 DFPT permittivity and Born charges with their ground state (20 atoms, 12 k-points, further k-points of its own for the field's response): 44 s on 16 vCPUs (AMD EPYC).", "Together these used 14 vCPU-minutes."]}}